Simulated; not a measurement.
{"formula": "Ti2PdAu", "space_group": "P4/mmm", "property": "magnetic ground state among collinear orders", "method": {"name": "r²SCAN", "program": "dft", "known_error": "On metals with no moment on V to Ni or in an f shell in our tests, it told rightly whether a magnet has a net moment or is an antiferromagnet in 4 of 7, gave moments to 7 of 18 that have no magnetic order, and made weak magnets' moments several times too large. Its competing phases and elements may have used any of our builds. Put on one zero, their energies agreed within 0.13 meV per atom in nine of ten, but about one magnetic run in fifty ended in another state."}, "notes": ["The moments are spins alone, and a site's is that within a sphere whose radius is about 0.4 of its atom's shortest bond.", "The values with spin–orbit coupling rest on a further run, with no atom moved and the spins started along c. All the others leave it out.", "r²SCAN can give a metal moments that are too large, or that the real one lacks, and can choose the wrong order."], "caution": "Some of these results are doubtful; see the notes after them.", "values": {"magnetic_order": "antiferromagnetic", "kind_of_order_is_decided_in_this_method": true, "net_moment_μB_per_formula_unit": 0.0, "site_moments_μB": {"Ti": [0.77, -0.77]}, "with_spin_orbit": {"sizes_of_spin_moments_μB": {"Ti": 0.76}}, "without_it_on_the_same_k_points": {"sizes_of_spin_moments_μB": {"Ti": 0.76}}, "list_of_orders": [{"order": "the ground state's order (spins opposed in none of the Ti–Ti pairs at 2.84 Å, all at 3.99 Å and none at 4.02 Å)", "energy_meV_per_magnetic_atom": -10.6}, {"order": "spins opposed in none of the Ti–Ti pairs at 2.84 Å, half at 3.99 Å and none at 4.02 Å", "energy_meV_per_magnetic_atom": -4.0}, {"order": "spins opposed in half of the Ti–Ti pairs at 2.84 Å, all at 3.99 Å and half at 4.02 Å", "energy_meV_per_magnetic_atom": -0.8}, {"order": "parallel spins", "energy_meV_per_magnetic_atom": 0}]}, "structure": {"cell": {"a": 4.009, "c": 3.998}, "sites": [["Ti", "2e", 0, 0.5, 0.5], ["Pd", "1a", 0, 0, 0], ["Au", "1c", 0.5, 0.5, 0]], "relaxed_in": "r²SCAN", "starting_structure": "a calculated one from the Alexandria database"}, "ground_state": {"method": "r²SCAN", "program": "dft", "energy_above_hull_meV_per_atom": 45}, "notes_on_the_results": {"notes": ["By their coarse meshes of k-points, the list's energies can be several meV off.", "Spins are parallel out to 2.83 Å, and opposed in 1/3 of the Ti–Ti pairs at 4.01 Å and in all at 4.90 Å. The spins form alternating (001) layers, 4.0 Å apart.", "This is the lowest state found from 11 collinear starts. The list's distances and energies, per Ti, are from rougher runs with fewer k-points, on the structure relaxed from parallel spins. With the two compared states relaxed and with the full k-points, this state lies 8.5 meV per Ti below parallel spins. The list leaves out further states, from +4.7 up."]}}